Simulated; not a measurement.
{"formula": "CsK2CoO2", "space_group": "I4/mmm", "property": "dielectric response", "method": {"name": "r²SCAN finite displacements for the vibrations and the Born charges, by forces and Berry phases, and HSE06 perturbation theory for the electronic permittivity, at 0 K, in its magnetic order and averaged over that order's domains", "program": "dft", "known_error": "In our tests of this method on magnetic insulators in which HSE06 gave a value, most of them with a U, the electronic permittivity was typically 5% from the measured one (12 crystals, whose mean errors reached 10%), and the static one typically 7% (15, many measured at room temperature, whose mean errors reached 21%)."}, "notes": ["Perturbation theory here doesn't take r²SCAN with spin, so the electronic permittivity is HSE06's, on the same structure.", "The indices and the reflectance, at normal incidence, hold well below the gap and above the vibrations, and the polarisability is by Clausius and Mossotti's relation. A single permittivity is a mean over directions, and the single index and the reflectance follow from the mean electronic permittivity. The principal indices are listed lowest first, and the birefringence is their spread.", "Tensors have x along a and y in the plane of a and b, and a Born tensor is that of the atom at its site's listed position, with a row for each direction of the field.", "The listed frequencies are harmonic, at Γ and transverse, with each degenerate set given once. Stability away from Γ wasn't calculated.", "The remaining notes are on the crystal's structure and ground state.", "r²SCAN can choose the wrong magnetic order, or give one to a crystal that really has none."], "caution": "Some of these results are doubtful; see the notes after them.", "structure": {"cell": {"a": 5.261, "c": 9.741}, "sites": [["Cs", "2a", 0, 0, 0], ["K", "4d", 0, 0.5, 0.25], ["Co", "2b", 0, 0, 0.5], ["O", "4e", 0, 0, 0.3212]], "relaxed_in": "r²SCAN", "starting_structure": "a calculated one from the Materials Project"}, "values": {"static_permittivity": 10.6, "electronic_permittivity": 3.56, "ionic_permittivity": 7.07, "refractive_index": 1.89, "principal_refractive_indices": [1.773, 1.94, 1.94], "birefringence": 0.167, "reflectance_below_the_gap": 0.094, "electronic_polarisability_Å3_per_formula_unit": 14.8, "static_permittivity_tensor": [[9.25, 0, 0], [0, 9.25, 0], [0, 0, 13.4]], "electronic_permittivity_tensor": [[3.76, 0, 0], [0, 3.76, 0], [0, 0, 3.14]], "born_charges_e": [{"site": "Cs", "mean": 1.29, "tensor": [[1.18, 0, 0], [0, 1.18, 0], [0, 0, 1.53]]}, {"site": "K", "mean": 1.17, "tensor": [[1.25, 0, 0], [0, 1.25, 0], [0, 0, 1.0]]}, {"site": "Co", "mean": -0.79, "tensor": [[-2.27, 0, 0], [0, -2.27, 0], [0, 0, 2.16]]}, {"site": "O", "mean": -1.42, "tensor": [[-0.7, 0, 0], [0, -0.7, 0], [0, 0, -2.85]]}], "infrared_active_frequencies_cm-1": [64, 70, 143, 143, 239, 709], "permittivity_that_each_adds": [1.42, 2.59, 2.06, 0.59, 0.18, 0.23], "other_optical_frequencies_cm-1": [118, 134, 206, 671], "highest_polar_longitudinal_frequency_cm-1": 786}, "ground_state": {"method": "r²SCAN", "program": "dft", "energy_above_hull_meV_per_atom": 0, "magnetic_order": "antiferromagnetic"}, "notes_on_the_results": {"notes": ["Of the 7.07 that the ions add to the mean permittivity, 2.59 comes from the vibration at 70 cm⁻¹ (kinetic energy 48% Cs, 32% Co and 18% O), 2.06 from that at 143 cm⁻¹ (55% Co and 45% K) and 1.42 from that at 64 cm⁻¹ (56% Cs, 18% K, 14% Co and 13% O). The polar vibrations' mean frequency, weighted by what each adds and taken over inverse squares, is 84 cm⁻¹.", "The lowest optical vibration's kinetic energy is 56% Cs, 18% K, 14% Co and 13% O, and the highest one's 65% O and 35% Co.", "Where the gap without exact exchange is narrow or closed, as it is here, HSE06's electronic permittivity can be far off.", "The structure's symmetry forbids piezoelectricity.", "For comparison, the crystal was relaxed again and calculated wholly in PBEsol, with a U of 3.32 eV on Co. Its volume there is 2.2% smaller. Its gap on the k-mesh is then 2.19 eV. That gives a mean electronic permittivity of 3.95 and a static one of 12.3, with the lowest vibration at 63 cm⁻¹. That relaxation, and any run in PBEsol with phonons or Berry phases, count in this record's times, but not in its values.", "The remaining notes are on the crystal's structure and ground state.", "In rougher runs, whose k-points may differ, another magnetic order lies only 0.5 meV per Co above the one that is given, and has a gap in r²SCAN that is about 0.3 eV narrower.", "Without a U, the gap in r²SCAN of a compound with moments on an open d shell can be several times too narrow."]}, "run_times": {"this_property": ["r²SCAN finite-difference Γ-point phonons with their ground state (12 atoms, 108 k-points, spin-polarised): 9.7 min on 16 vCPUs (AMD EPYC).", "r²SCAN single point with Berry-phase polarisation, 10 runs (12 atoms, 180 k-points, spin-polarised): 11 s to 2.9 min each on 16 vCPUs, summing to 9.6 min.", "HSE06 single point (12 atoms, 32 k-points, spin-polarised): 27 s on 16 vCPUs (AMD EPYC).", "HSE06 DFPT permittivity and Born charges with their ground state (12 atoms, 32 k-points, further k-points of its own for the field's response, spin-polarised): 3.9 min on 32 vCPUs (AMD EPYC).", "PBEsol+U single point, 5 runs (12 atoms, spin-polarised): from 7 s (3×3×3 k-mesh, light settings) to 20 s (144 k-points) on 4 vCPUs (AMD EPYC), summing to 57 s.", "PBEsol+U search for the lowest filling of the orbitals, 2 runs (12 atoms, 8 k-points, spin-polarised, light settings): 6 to 13 s each on 4 vCPUs (AMD EPYC).", "PBEsol+U relaxation (12 atoms, 36 k-points, spin-polarised, 5 steps): 17 s on 4 vCPUs (AMD EPYC).", "PBEsol+U single point with band energies (12 atoms, 144 k-points, bands at 55 k-points, spin-polarised): 11 s on 16 vCPUs (AMD EPYC).", "PBEsol+U single point with band energies (12 atoms, 144 k-points, bands at 23 k-points, spin-polarised): 22 s on 4 vCPUs (AMD EPYC).", "PBEsol+U DFPT Γ-point phonons, permittivity and Born charges with their ground state (12 atoms, 60 k-points, further k-points of its own for the field's response, spin-polarised): 88 s on 16 vCPUs (AMD EPYC).", "Together these used 7.9 vCPU-hours."]}}